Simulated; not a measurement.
{"material": "amorphous Ti₅₅Al₂₇Nb₁₈", "nominal_atomic_percent": {"Al": 27.0, "Nb": 18.0, "Ti": 55.0}, "how_its_cells_were_made": "The learned potential PET-MAD-S 1.6 cooled 6 melts of about 100 atoms (starting temperature 2000 to 2200 K) at 22 to 210 K/ps, with its pressure corrected to DFT's, to 45% of their starting temperature, and then to 300 K in a few ps. VASP, in r²SCAN at one k-point, without spin, then relaxed each glass's atoms and volume at 0 K. So fast a quench leaves more disorder than a real glass has, and the composition may really crystallise or unmix.", "cell": "Number 5 of 6. One cell's values scatter about the glass's.", "atoms_in_the_cell": {"Al": 26, "Nb": 18, "Ti": 54}, "structure": {"method": "A learned potential's quench, relaxed in r²SCAN by VASP.", "cubic_cell_side_angstrom": 11.875, "positions_angstrom": {"Al": [[5.33, 1.65, 7.64], [5.72, 1.5, 3.88], [10.78, 7.76, 2.02], [1.11, 11.32, 10.49], [5.49, 5.44, 9.61], [10.06, 2.26, 5.6], [4.86, 4.11, 4.52], [5.84, 6.02, 2.21], [1.96, 3.83, 0.48], [6.73, 10.77, 3.09], [8.66, 11.64, 9.87], [8.73, 1.42, 1.27], [2.53, 9.16, 3.58], [3.38, 0.96, 2.81], [0.76, 1.92, 5.76], [9.18, 7.84, 9.06], [3.52, 6.84, 5.14], [3.91, 11.4, 6.9], [10.26, 6.41, 11.68], [4.28, 10.97, 4.44], [2.03, 4.71, 8.69], [5.06, 10.81, 11.17], [4.88, 7.87, 10.66], [1.3, 8.79, 8.71], [10.04, 6.04, 7.11], [2.49, 2.31, 7.81]], "Nb": [[5.32, 8.95, 6.3], [4.16, 5.6, 0.13], [8.8, 5.19, 9.63], [10.18, 7.11, 4.59], [9.11, 3.97, 0.34], [2.89, 5.23, 2.82], [10.92, 11.48, 6.07], [8.28, 0.99, 7.51], [0.93, 6.67, 6.62], [11.58, 4.89, 1.96], [3.68, 6.94, 7.9], [7.23, 9.36, 10.27], [11.68, 4.31, 10.56], [2.21, 4.37, 5.81], [2.27, 9.22, 6.2], [2.38, 6.78, 10.31], [7.32, 6.65, 11.42], [4.53, 4.27, 7.24]], "Ti": [[9.07, 3.53, 7.63], [2.73, 9.37, 11.42], [8.55, 10.18, 7.57], [1.26, 2.08, 10.2], [4.34, 3.31, 1.95], [1.59, 11.6, 4.44], [3.91, 10.5, 1.73], [11.69, 3.71, 7.73], [11.76, 9.37, 4.26], [5.8, 1.14, 1.24], [8.33, 0.98, 4.0], [7.13, 3.52, 2.77], [10.97, 8.72, 6.89], [6.52, 1.21, 10.67], [3.17, 1.16, 0.16], [7.14, 5.38, 7.27], [11.56, 4.5, 4.92], [11.65, 6.56, 9.26], [11.82, 8.82, 11.16], [10.74, 10.09, 9.28], [9.9, 10.42, 2.27], [8.98, 10.15, 4.87], [3.52, 7.68, 1.63], [10.98, 0.92, 8.64], [6.94, 3.2, 9.07], [9.46, 2.35, 10.27], [9.89, 3.24, 2.97], [11.5, 2.29, 0.63], [1.37, 2.7, 3.11], [6.1, 8.67, 1.09], [4.1, 3.15, 10.27], [6.36, 3.93, 11.87], [6.56, 11.62, 5.82], [1.02, 6.82, 3.68], [7.59, 11.03, 0.47], [10.57, 11.58, 11.73], [8.07, 8.27, 3.05], [6.38, 6.29, 4.91], [11.09, 0.82, 3.43], [6.95, 2.94, 5.87], [6.17, 11.09, 8.54], [1.13, 6.66, 0.66], [8.67, 5.82, 2.1], [0.83, 9.5, 1.58], [3.56, 0.4, 9.48], [8.04, 7.95, 6.09], [3.53, 1.88, 5.38], [5.22, 8.49, 3.67], [9.18, 8.92, 0.03], [3.94, 9.5, 8.77], [6.41, 7.82, 8.41], [1.12, 0.12, 1.51], [8.7, 4.84, 4.88], [1.32, 11.54, 7.63]]}}, "density": {"method": "The volume that VASP's r²SCAN gave after the learned potential's quench.", "known_error": "Against 31 measured amorphous metals it was 3% high on average, and its root-mean-square error in a change was 9%.", "g_per_cm3": 4.92}, "resistivity": {"method": "Calculated by the Kubo–Greenwood formula, in r²SCAN without spin, by our plane-wave PAW DFT code, at 500 eV on a shifted 3×3×3 mesh. The formula's delta function is broadened to a half-width of 0.1 eV at 1/e of its height. The conductivity is averaged over the axes. The structure is VASP's relaxed one, with no thermal motion, so the temperature enters only by the Fermi function. Spin–orbit coupling, localisation beyond the cell, and a real sample's impurities, voids and surfaces are left out.", "known_error": "It narrowly missed our bar on 93 measured amorphous metals with under 40% of Mn, Fe and Co. It was about 10% low on average, and the root-mean-square error of the logarithm was 26% (32% among films), against 53% for one constant. By a split made afterwards, the 71 that are based on transition metals give 21% against 28%, with 83% of clearly different pairs in the right order, where our bar is 85%. All ten that measure over 300 µΩ cm came out at 0.4 to 0.7 of that. Only one of the 93 held nitrogen, and none was a boride or phosphide of an early transition metal.", "at_300_k_microohm_cm": 194.0, "at_other_broadenings_microohm_cm": {"0.05 eV": 194.0, "0.2 eV": 186.0, "0.4 eV": 174.0}, "notes_on_the_results": {"cautions": ["Among the checked alloys that were calculated at 100 to 200 µΩ cm, one constant did as well as this method (22%), so a small difference from another such alloy may not be real."]}}, "density_of_states": {"method": "Our sums over the same levels, in r²SCAN without spin, by our plane-wave PAW DFT code, each broadened by exp(−x²/s²) with s = 0.15 eV, and counting both spins.", "known_error": "It wasn't checked against measurements. A measured Sommerfeld coefficient is larger than the bare one, by the electrons' coupling to vibrations and spins.", "at_the_fermi_level_per_ev_and_atom": 0.93}, "run_times": ["r²SCAN ground state and Kubo–Greenwood sums in our DFT code (98 atoms): 192 s on 16 vCPUs (AMD EPYC)."]}